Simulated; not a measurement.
{"material": "amorphous SiO₂/largely crystalline HfO₂ with an oxide layer of Ra, at 3.6×10¹⁴ cations/cm²", "family": "thinner and thicker dipole layers between amorphous silica and largely crystalline hafnia", "design": {"dopant": "Ra", "codopant": null, "share": 50, "cations": 4}, "added_cations_1e14_per_cm2": {"Ra": 3.63}, "method": "Learned potentials made this structure. NEP89 quenched the two films, and PET-MAD relaxed them, and then, with every mass set to 25 u, melted the middle of the stack at 5000 K, held it at 3200 K for 4.5 ps, cooled it to 1400 K in 9 ps and then to 100 K, and relaxed it. r²SCAN at 500 eV (PAW, Γ point, dipole correction) then relaxed it for up to 12 steps, towards 0.12 eV/Å. Atoms tagged 0 stayed where the potentials put them, and those tagged 2 moved as one body. The undoped stacks' and crystalline oxides' values were calculated beforehand in the DFT code, with the same PAW files. A threshold shift is the vacuum step of a blank, which is the same stack with a layer of HfO₂, less this stack's. The blank's layer has as many cations as this one. What HSE06 adds to the blank is taken from a blank with eight. No cell was tested for whether bonds still join the silica to the hafnia.", "check_against_measurements": "At this dose the method failed its check. With La, Al and Y, mean shifts from the blank were 0.165 V off, where predicting no shift gives 0.166, though the three came out in the measured order. From the stack with no layer, which wasn't the check's zero, they were 0.05 V off. The measured values were interpolated or scaled from other doses, and the other elements and quantities are unchecked at this one. No measured shift was compared for Ra.", "limits": "There is no silicon channel, gate metal or fixed charge, and the layer was put at the interface by hand. The potentials have no explicit long-range electrostatics. PET-MAD's energies favour large dipoles more than r²SCAN's do, so it probably exaggerates differences between layers. The slab's free faces can set its gap. The melt's height is fixed by an assumed volume for each oxide, which the added thickness mostly repeats.", "note": "This is one small glass. Its step scatters from glass to glass by 0.6 to 1.2 V, depending on the layer, so only the mean of many is a prediction. A state's shares are as the DFT code divides it among the atoms, and another division would give other shares.", "zero_of_the_shifts": "The blank only adds HfO₂ to HfO₂, which should shift nothing, yet its vacuum step lies 0.21 ± 0.05 V from that of the stack with no layer, for an unknown cause. So the zero of these shifts is unsure by about that much, and those from the blank were mostly more negative than the measured ones.", "threshold_shift_of_all_cells_V": {"mean": -0.875, "standard_error": 0.082, "cells": 128, "mean_from_the_stack_with_no_layer": -0.662}, "r2SCAN": {"vacuum_step_hafnia_less_silica_eV": -1.724, "slab_gap_eV": 3.626, "highest_filled_state_shares": {"Si": 0.05, "O": 0.94, "Hf": 0.0, "Ra": 0.01}, "lowest_empty_state_shares": {"Si": 0.0, "O": 0.48, "Hf": 0.47, "Ra": 0.05}, "threshold_shift_V": 0.068, "largest_force_left_eV_per_angstrom": 0.081, "dopants": {"Ra": {"effective_coordination_number": 5.23, "oxygen_bond_angstrom": 2.794, "share_of_its_oxygens_on_Si": 0.2, "share_of_its_oxygens_on_Hf": 0.85}}, "Si_O_Si_bridges": 45, "oxygens_on_one_Si": 6, "O_O_bonds": 0}, "structure_from_the_learned_potentials": {"cell_angstrom": [10.5, 10.5, 28.0], "elements": "Si O O Si O O Si O O O O O O O O O O O Si Si O Si O O O O Si Si O O Si O O Si Si O Si O Si Si O O O O Si Si O O O O O O O Si Si O O O Si Si Si O O Si O O O Si O O O Si O O O O Hf O O O O Hf O O O O Hf O O O O O O Hf O Hf O O Hf O O O O Hf Hf Hf Hf Hf O Hf Hf Hf Hf O Hf Hf Hf O Hf O O O O Hf O Hf O O O O O O O O O O Hf O O Hf O Hf O O O O O O Ra Ra Ra Ra", "tags": "00100110100011011001000010011011101100100111100001101101110010010111010111121121111211222212122221221222112121112122112211122111221212221122211211111111", "positions_angstrom": [[9.808, 4.388, 5.927], [6.827, 3.411, 7.721], [9.946, 7.053, 11.862], [0.954, 9.727, 6.374], [6.502, 7.398, 5.378], [4.835, 6.782, 9.874], [3.013, 4.507, 9.103], [2.878, 5.903, 8.283], [8.788, 7.857, 9.655], [0.759, 0.532, 5.389], [5.803, 4.938, 5.93], [9.678, 7.114, 7.382], [4.872, 6.15, 12.477], [4.08, 1.754, 11.821], [9.866, 4.404, 7.542], [2.997, 8.372, 8.997], [10.463, 1.784, 11.728], [4.779, 7.23, 7.216], [6.358, 0.833, 6.362], [9.318, 1.872, 10.574], [8.28, 4.0, 5.533], [10.03, 7.358, 5.819], [0.396, 3.266, 5.434], [7.738, 0.859, 7.261], [6.173, 3.964, 10.221], [0.888, 8.255, 5.693], [6.811, 3.658, 6.124], [9.733, 8.454, 10.943], [2.868, 7.486, 11.495], [4.859, 0.7, 7.079], [0.112, 4.186, 8.925], [10.203, 4.455, 12.388], [6.764, 4.239, 12.81], [3.263, 0.778, 7.513], [5.726, 3.065, 8.957], [3.242, 4.914, 10.685], [3.914, 7.117, 8.559], [10.159, 9.804, 7.396], [7.321, 3.933, 11.321], [6.037, 6.415, 6.574], [4.265, 3.652, 8.54], [1.947, 3.31, 12.816], [5.466, 1.556, 9.632], [1.647, 3.687, 8.873], [3.951, 6.302, 11.165], [0.844, 1.93, 6.239], [7.196, 6.24, 7.732], [6.655, 10.052, 5.381], [10.175, 5.834, 5.252], [3.489, 9.965, 10.973], [0.144, 5.499, 9.885], [2.39, 1.992, 6.802], [0.831, 8.891, 10.526], [4.064, 0.957, 10.412], [7.415, 8.677, 5.776], [9.014, 9.527, 11.844], [9.686, 3.15, 9.704], [3.082, 1.041, 9.105], [9.21, 0.554, 7.908], [8.287, 7.394, 8.151], [0.403, 2.998, 12.75], [6.299, 2.237, 5.518], [8.869, 8.301, 5.131], [2.46, 8.748, 10.492], [10.222, 1.77, 7.439], [8.257, 5.186, 10.949], [7.975, 2.41, 11.387], [5.644, 5.193, 13.523], [7.6, 8.695, 7.418], [9.1, 0.645, 9.542], [2.43, 9.941, 7.042], [9.793, 5.576, 11.254], [9.705, 0.181, 15.77], [9.952, 7.906, 18.99], [6.38, 5.453, 19.235], [6.31, 8.954, 22.857], [6.771, 7.516, 16.087], [3.074, 7.546, 18.581], [2.812, 8.956, 22.859], [2.928, 2.425, 18.629], [9.727, 5.335, 19.158], [1.095, 6.72, 18.528], [10.289, 2.581, 14.212], [4.557, 6.551, 20.855], [2.472, 2.898, 15.596], [5.444, 7.547, 17.619], [4.555, 2.553, 22.431], [9.808, 6.515, 22.816], [1.059, 9.276, 21.046], [2.809, 3.702, 22.869], [8.173, 8.466, 17.203], [6.306, 1.26, 22.802], [4.288, 4.675, 17.028], [2.809, 10.391, 21.326], [1.051, 1.305, 20.846], [6.311, 10.391, 21.329], [4.555, 1.3, 20.846], [1.025, 5.33, 17.054], [9.81, 10.395, 21.332], [9.81, 8.958, 22.864], [6.264, 8.957, 14.918], [4.56, 9.274, 21.04], [8.059, 1.304, 20.85], [4.56, 7.807, 22.436], [1.316, 1.084, 18.702], [0.878, 1.391, 15.546], [1.056, 2.553, 22.436], [5.651, 3.249, 15.887], [6.304, 3.702, 22.859], [2.324, 3.887, 17.306], [8.334, 6.72, 18.763], [3.472, 2.335, 13.661], [8.062, 7.807, 22.436], [6.356, 6.036, 14.698], [6.307, 5.142, 21.335], [2.807, 5.142, 21.342], [4.531, 5.893, 18.594], [2.225, 0.762, 14.178], [1.059, 7.809, 22.441], [9.807, 1.262, 22.807], [5.981, 10.34, 19.265], [2.934, 10.377, 19.298], [5.045, 1.658, 14.879], [9.809, 5.145, 21.342], [8.062, 6.553, 20.854], [4.447, 9.027, 18.701], [10.016, 0.168, 18.979], [7.543, 3.249, 15.719], [8.06, 4.027, 21.049], [8.063, 9.276, 21.044], [2.703, 5.126, 19.158], [2.809, 6.514, 22.812], [0.586, 2.523, 17.413], [2.805, 1.26, 22.797], [1.058, 4.028, 21.054], [6.312, 6.511, 22.807], [10.032, 9.334, 17.337], [0.82, 7.929, 16.887], [4.554, 4.024, 21.044], [8.057, 2.556, 22.436], [9.806, 3.704, 22.868], [4.644, 1.361, 18.698], [5.829, 2.568, 17.802], [1.055, 6.556, 20.858], [4.612, 4.137, 14.193], [7.895, 5.943, 16.986], [4.379, 10.366, 17.286], [1.458, 0.043, 17.015], [7.825, 0.342, 13.787], [3.617, 9.257, 14.985], [9.489, 5.05, 15.142], [8.419, 2.745, 18.399]]}, "structure_after_r2SCAN": {"cell_angstrom": [10.5, 10.5, 28.0], "elements": "Si O O Si O O Si O O O O O O O O O O O Si Si O Si O O O O Si Si O O Si O O Si Si O Si O Si Si O O O O Si Si O O O O O O O Si Si O O O Si Si Si O O Si O O O Si O O O Si O O O O Hf O O O O Hf O O O O Hf O O O O O O Hf O Hf O O Hf O O O O Hf Hf Hf Hf Hf O Hf Hf Hf Hf O Hf Hf Hf O Hf O O O O Hf O Hf O O O O O O O O O O Hf O O Hf O Hf O O O O O O Ra Ra Ra Ra", "tags": "00100110100011011001000010011011101100100111100001101101110010010111010111121121111211222212122221221222112121112122112211122111221212221122211211111111", "positions_angstrom": [[9.808, 4.388, 5.927], [6.827, 3.411, 7.721], [9.987, 6.968, 11.862], [0.954, 9.727, 6.374], [6.502, 7.398, 5.378], [4.827, 6.755, 9.874], [2.998, 4.495, 9.086], [2.878, 5.903, 8.283], [8.792, 7.802, 9.658], [0.759, 0.532, 5.389], [5.803, 4.938, 5.93], [9.678, 7.114, 7.382], [4.838, 6.027, 12.484], [4.164, 1.689, 11.764], [9.866, 4.404, 7.542], [2.989, 8.359, 8.986], [10.523, 1.686, 11.619], [4.779, 7.23, 7.216], [6.358, 0.833, 6.362], [9.325, 1.815, 10.548], [8.28, 4.0, 5.533], [10.03, 7.358, 5.819], [0.396, 3.266, 5.434], [7.738, 0.859, 7.261], [6.197, 3.926, 10.206], [0.888, 8.255, 5.693], [6.811, 3.658, 6.124], [9.753, 8.372, 10.952], [2.898, 7.466, 11.506], [4.859, 0.7, 7.079], [0.109, 4.138, 8.917], [10.289, 4.335, 12.361], [6.743, 4.119, 12.779], [3.263, 0.778, 7.513], [5.724, 3.05, 8.942], [3.212, 4.89, 10.667], [3.914, 7.117, 8.559], [10.159, 9.804, 7.396], [7.339, 3.849, 11.311], [6.037, 6.415, 6.574], [4.265, 3.652, 8.54], [2.021, 3.123, 12.733], [5.492, 1.519, 9.566], [1.646, 3.657, 8.837], [3.946, 6.254, 11.164], [0.844, 1.93, 6.239], [7.196, 6.24, 7.732], [6.655, 10.052, 5.381], [10.175, 5.834, 5.252], [3.531, 9.923, 10.916], [0.155, 5.442, 9.883], [2.39, 1.992, 6.802], [0.847, 8.831, 10.534], [4.106, 0.914, 10.367], [7.415, 8.677, 5.776], [9.029, 9.448, 11.836], [9.662, 3.1, 9.667], [3.084, 1.039, 9.097], [9.21, 0.554, 7.908], [8.287, 7.394, 8.151], [0.473, 2.848, 12.681], [6.299, 2.237, 5.518], [8.869, 8.301, 5.131], [2.473, 8.717, 10.492], [10.222, 1.77, 7.439], [8.293, 5.107, 11.0], [7.998, 2.336, 11.378], [5.58, 5.001, 13.494], [7.6, 8.695, 7.418], [9.076, 0.59, 9.526], [2.43, 9.941, 7.042], [9.838, 5.484, 11.272], [9.739, -0.116, 15.662], [10.02, 7.576, 18.863], [6.42, 5.098, 19.115], [6.36, 8.599, 22.724], [6.787, 7.27, 16.011], [3.105, 7.203, 18.488], [2.861, 8.602, 22.726], [2.986, 2.081, 18.495], [9.779, 4.997, 19.043], [1.15, 6.407, 18.382], [10.359, 2.372, 14.12], [4.606, 6.196, 20.722], [2.495, 2.603, 15.493], [5.452, 7.223, 17.514], [4.604, 2.199, 22.298], [9.858, 6.16, 22.683], [1.108, 8.921, 20.913], [2.858, 3.347, 22.736], [8.226, 8.175, 17.111], [6.356, 0.906, 22.669], [4.313, 4.366, 16.916], [2.858, 10.036, 21.193], [1.1, 0.951, 20.713], [6.36, 10.037, 21.196], [4.604, 0.946, 20.713], [1.084, 5.022, 16.92], [9.859, 10.04, 21.199], [9.86, 8.604, 22.731], [6.251, 8.659, 14.834], [4.609, 8.919, 20.907], [8.108, 0.95, 20.717], [4.61, 7.453, 22.303], [1.358, 0.767, 18.565], [0.882, 1.099, 15.425], [1.106, 2.198, 22.303], [5.708, 3.0, 15.773], [6.353, 3.347, 22.726], [2.357, 3.569, 17.203], [8.397, 6.39, 18.64], [3.478, 2.086, 13.63], [8.111, 7.453, 22.304], [6.289, 5.745, 14.726], [6.356, 4.787, 21.202], [2.857, 4.788, 21.209], [4.575, 5.563, 18.476], [2.232, 0.493, 14.064], [1.109, 7.455, 22.308], [9.856, 0.908, 22.674], [6.012, 9.985, 19.141], [2.962, 10.04, 19.171], [5.106, 1.425, 14.758], [9.858, 4.79, 21.21], [8.111, 6.199, 20.721], [4.469, 8.701, 18.568], [10.07, -0.167, 18.867], [7.586, 2.921, 15.586], [8.109, 3.673, 20.916], [8.112, 8.922, 20.911], [2.747, 4.782, 19.046], [2.858, 6.16, 22.679], [0.617, 2.221, 17.313], [2.854, 0.905, 22.664], [1.107, 3.674, 20.921], [6.361, 6.157, 22.674], [10.077, 9.033, 17.213], [0.881, 7.634, 16.755], [4.604, 3.67, 20.911], [8.106, 2.201, 22.303], [9.856, 3.35, 22.735], [4.698, 1.016, 18.536], [5.867, 2.242, 17.657], [1.104, 6.201, 20.725], [4.566, 3.912, 14.117], [7.944, 5.651, 16.884], [4.412, 10.031, 17.152], [1.505, -0.251, 16.882], [7.75, 0.231, 13.776], [3.548, 8.896, 14.856], [9.49, 4.787, 15.046], [8.458, 2.474, 18.254]]}, "run_times": ["melt and quench of 2 cells with the learned potential PET-MAD, 64 runs (152 atoms): 1,861 to 4,522 s each on 4 vCPUs (AMD EPYC, Intel Xeon).", "r²SCAN relaxation, 128 runs (152 atoms): 225 to 1,373 s each on 16 vCPUs (AMD EPYC, Intel Xeon).", "HSE06 single point, 4 runs (152 atoms): 377 to 443 s each on 16 vCPUs (AMD EPYC)."]}